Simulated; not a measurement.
{"material": "amorphous Lu₁O₁.₂₉N₀.₁₄ on GaN", "family": "amorphous insulators on GaN and silicon carbide", "design": {"channel": "GaN", "host": "Lu", "guest": null, "share": 0.3, "nitrogen": 0.1}, "what": "one cell of amorphous Lu₁O₁.₂₉N₀.₁₄", "formula": "Lu42N6O54", "method": "Quenched from the melt with the learned potential PET-MAD, which also gave the vibrations, and relaxed with its cell in r²SCAN (our DFT code). The gap with vibrations is from one snapshot, so its difference from the gap at rest is noisy. A gap is at Γ. It passes over one filled level for every 20 anions, and up to as many empty ones that are spread over fewer than ten atoms. The optical permittivity is from r²SCAN in VASP.", "check_against_measurements": {"summary": "Barriers for holes were compared with 18 photoemission values from three groups, mostly of simple oxides on GaN. A change of insulator within one group's values was 0.63 eV off, against 1.03 eV for predicting no change, but among the metal oxides alone it was hardly better than predicting no change. Barriers for electrons failed the same check (1.6 eV off, no better than no change), and oxynitrides, the interface's own dipole and the other properties are unchecked.", "properties": {"barrier for holes": {"bar": "missed, with an error in a change of 0.63 eV, where 0.5 was allowed and predicting no change gives 1.03", "least_change_taken_as_resolved": "0.65 eV"}}, "failed": {"barrier for electrons": "an error in a change of 1.63 eV, against a bar of 0.50 and 1.60 for predicting no change"}}, "known_limit": "Against 12 measured cases on GaN and SiC, ten of this method's conduction edges were within about 0.8 eV, as often high as low. MgO's was about 3 eV too low, and that of an oxide of Al and Ti 1.5 eV too high. So a change in the barrier for electrons between insulators was no better than predicting none.", "caveats": ["By our own rule, a cell is partly crystallised if its cations' strongest Bragg peak is over half a perfect crystal's. Glassy ones have 0.15 to 0.4 of it, and some lie between.", "The hybrid's gaps of these glasses can miss those of real films by about 2 eV either way. Silica's is 9.9 eV against a measured 8.9 (Afanas'ev and Stesmans, 2000), and MgO's barriers on GaN are 2.3 eV for holes and 0.1 for electrons, against a measured 1.2 and 2.8 (Supardan and colleagues, 2019)."], "quench_ps": 14.4, "partly_crystallised": false, "density_g_cm3": 9.544, "optical_permittivity_zz": 4.036, "gap_ev": {"r2scan": 2.384, "hse06": 3.249, "dielectric_dependent_pbe0": 3.953, "dielectric_dependent_pbe0_with_vibrations": 3.695}, "cations": {"Lu": {"anions_around": 5.976, "median_bond_angstrom": 2.23}}, "largest_force_left_ev_angstrom": 0.027, "structure_from_learned_potential": {"lattice_angstrom": [[11.274, 0.0, 0.0], [0.0, 11.274, 0.0], [0.0, 0.0, 11.274]], "sites_fractional": [["O", 0.2957, 0.9325, 0.0394], ["Lu", 0.6578, 0.4196, 0.7977], ["Lu", 0.4065, 0.0353, 0.4572], ["Lu", 0.9181, 0.0679, 0.0531], ["O", 0.0036, 0.5705, 0.5405], ["O", 0.7925, 0.9353, 0.1436], ["Lu", 0.0493, 0.4673, 0.3552], ["Lu", 0.8997, 0.2239, 0.3042], ["Lu", 0.6342, 0.714, 0.7597], ["Lu", 0.008, 0.9239, 0.7998], ["O", 0.0265, 0.1159, 0.1992], ["O", 0.4709, 0.9163, 0.5936], ["Lu", 0.8685, 0.71, 0.5838], ["Lu", 0.8194, 0.3331, 0.0462], ["O", 0.7603, 0.1128, 0.3933], ["O", 0.2063, 0.6957, 0.6196], ["O", 0.9792, 0.7422, 0.7641], ["O", 0.5389, 0.924, 0.1007], ["Lu", 0.6323, 0.5723, 0.0473], ["O", 0.697, 0.4322, 0.1619], ["Lu", 0.3776, 0.0714, 0.1426], ["Lu", 0.5704, 0.0267, 0.7132], ["O", 0.726, 0.8415, 0.6249], ["O", 0.4643, 0.3645, 0.8042], ["N", 0.96, 0.3166, 0.6984], ["Lu", 0.3065, 0.2928, 0.3966], ["O", 0.9644, 0.2283, 0.9476], ["Lu", 0.8787, 0.6354, 0.8918], ["O", 0.4832, 0.4104, 0.0426], ["Lu", 0.0855, 0.1964, 0.5961], ["N", 0.4654, 0.6645, 0.0968], ["O", 0.5469, 0.8708, 0.8411], ["Lu", 0.8857, 0.7775, 0.2127], ["N", 0.261, 0.147, 0.2729], ["O", 0.4262, 0.1073, 0.8215], ["O", 0.2194, 0.4787, 0.7663], ["O", 0.834, 0.9977, 0.8857], ["Lu", 0.5831, 0.7844, 0.4935], ["O", 0.6859, 0.3748, 0.6205], ["Lu", 0.2449, 0.0605, 0.8827], ["N", 0.4768, 0.669, 0.369], ["Lu", 0.1302, 0.7627, 0.4445], ["Lu", 0.8394, 0.1747, 0.7839], ["O", 0.9702, 0.7286, 0.0505], ["Lu", 0.8551, 0.0074, 0.5296], ["O", 0.2014, 0.5953, 0.3899], ["Lu", 0.6527, 0.0588, 0.2409], ["O", 0.192, 0.209, 0.7673], ["O", 0.7192, 0.6795, 0.1999], ["Lu", 0.3669, 0.2528, 0.6837], ["O", 0.5366, 0.1679, 0.1205], ["N", 0.6918, 0.2495, 0.889], ["Lu", 0.5084, 0.2394, 0.9465], ["O", 0.2088, 0.6647, 0.1005], ["O", 0.272, 0.1571, 0.5336], ["O", 0.195, 0.4344, 0.2053], ["O", 0.8807, 0.3841, 0.4151], ["O", 0.2478, 0.9098, 0.4411], ["O", 0.9975, 0.118, 0.4443], ["Lu", 0.5165, 0.5148, 0.4762], ["O", 0.952, 0.6102, 0.2736], ["O", 0.373, 0.4051, 0.5544], ["O", 0.6362, 0.395, 0.3868], ["O", 0.9554, 0.8445, 0.4825], ["O", 0.2852, 0.1888, 0.0224], ["Lu", 0.3925, 0.5108, 0.9028], ["Lu", 0.0765, 0.3489, 0.8393], ["Lu", 0.7704, 0.5201, 0.3152], ["Lu", 0.6919, 0.9097, 0.979], ["O", 0.729, 0.6334, 0.4711], ["O", 0.3288, 0.6961, 0.8497], ["Lu", 0.5454, 0.3354, 0.2234], ["Lu", 0.1261, 0.0272, 0.3407], ["O", 0.5007, 0.6732, 0.6295], ["Lu", 0.0569, 0.5484, 0.1086], ["O", 0.7858, 0.5884, 0.7218], ["Lu", 0.1496, 0.6537, 0.8023], ["O", 0.5647, 0.9241, 0.3564], ["O", 0.7254, 0.7346, 0.9394], ["Lu", 0.1353, 0.8351, 0.0848], ["Lu", 0.211, 0.5085, 0.5708], ["O", 0.7302, 0.1062, 0.6397], ["Lu", 0.3473, 0.802, 0.6814], ["N", 0.9715, 0.3712, 0.1787], ["O", 0.7791, 0.4873, 0.9435], ["O", 0.7865, 0.1782, 0.1564], ["O", 0.0696, 0.8582, 0.257], ["O", 0.2041, 0.9018, 0.7746], ["O", 0.0696, 0.9796, 0.969], ["Lu", 0.4209, 0.8044, 0.9803], ["O", 0.972, 0.0549, 0.6763], ["O", 0.5599, 0.575, 0.8634], ["O", 0.0421, 0.5288, 0.9175], ["Lu", 0.1491, 0.2568, 0.1456], ["Lu", 0.6455, 0.2313, 0.499], ["Lu", 0.5556, 0.7705, 0.2289], ["O", 0.5004, 0.1544, 0.5916], ["O", 0.512, 0.1768, 0.3535], ["Lu", 0.8638, 0.4408, 0.5948], ["O", 0.4135, 0.4278, 0.3159], ["O", 0.1416, 0.3525, 0.477], ["Lu", 0.3357, 0.5838, 0.24]]}, "structure_after_r2scan": {"lattice_angstrom": [[11.266, -0.028, 0.116], [-0.028, 11.223, 0.051], [0.116, 0.051, 11.418]], "sites_fractional": [["O", 0.297, 0.9316, 0.0403], ["Lu", 0.6577, 0.4204, 0.7966], ["Lu", 0.4071, 0.0365, 0.4584], ["Lu", 0.9206, 0.0669, 0.0535], ["O", 0.0024, 0.5718, 0.5377], ["O", 0.7932, 0.9348, 0.1425], ["Lu", 0.0493, 0.4669, 0.3517], ["Lu", 0.9002, 0.2222, 0.3032], ["Lu", 0.6352, 0.7165, 0.7594], ["Lu", 0.0099, 0.9229, 0.8012], ["O", 0.0277, 0.1132, 0.1985], ["O", 0.4704, 0.9185, 0.5939], ["Lu", 0.868, 0.7109, 0.5809], ["Lu", 0.8201, 0.3328, 0.0469], ["O", 0.7597, 0.1105, 0.3939], ["O", 0.2064, 0.6964, 0.6191], ["O", 0.9814, 0.7419, 0.7623], ["O", 0.5391, 0.9276, 0.102], ["Lu", 0.6324, 0.5711, 0.0481], ["O", 0.698, 0.4326, 0.1642], ["Lu", 0.3777, 0.0694, 0.1447], ["Lu", 0.5693, 0.0279, 0.7122], ["O", 0.7275, 0.8437, 0.6229], ["O", 0.4617, 0.3662, 0.8076], ["N", 0.9609, 0.3143, 0.6978], ["Lu", 0.3023, 0.2941, 0.3981], ["O", 0.9605, 0.2273, 0.9457], ["Lu", 0.8785, 0.6347, 0.8896], ["O", 0.4833, 0.4115, 0.0451], ["Lu", 0.0865, 0.1929, 0.5962], ["N", 0.4664, 0.6667, 0.0983], ["O", 0.552, 0.8741, 0.8427], ["Lu", 0.8864, 0.7767, 0.211], ["N", 0.2612, 0.1488, 0.2748], ["O", 0.4272, 0.1084, 0.822], ["O", 0.2141, 0.4788, 0.7626], ["O", 0.8371, 0.9971, 0.888], ["Lu", 0.5842, 0.7849, 0.4919], ["O", 0.6879, 0.3744, 0.6212], ["Lu", 0.2471, 0.0595, 0.8852], ["N", 0.4752, 0.671, 0.3704], ["Lu", 0.1321, 0.763, 0.4451], ["Lu", 0.837, 0.1725, 0.7863], ["O", 0.9697, 0.7282, 0.0489], ["Lu", 0.8547, 0.0066, 0.531], ["O", 0.2005, 0.596, 0.3884], ["Lu", 0.6517, 0.059, 0.2407], ["O", 0.1912, 0.207, 0.7692], ["O", 0.7193, 0.6794, 0.1989], ["Lu", 0.3669, 0.2556, 0.6851], ["O", 0.5356, 0.17, 0.1224], ["N", 0.6905, 0.2501, 0.889], ["Lu", 0.5067, 0.2389, 0.9483], ["O", 0.2101, 0.6603, 0.0912], ["O", 0.2729, 0.1589, 0.5367], ["O", 0.1963, 0.4351, 0.2065], ["O", 0.8787, 0.3832, 0.4137], ["O", 0.2483, 0.9128, 0.4388], ["O", 0.998, 0.1189, 0.4445], ["Lu", 0.5092, 0.5157, 0.4753], ["O", 0.9504, 0.6086, 0.2709], ["O", 0.3663, 0.4067, 0.5553], ["O", 0.6321, 0.3977, 0.3887], ["O", 0.9576, 0.8463, 0.4796], ["O", 0.2883, 0.1868, 0.0243], ["Lu", 0.3933, 0.5121, 0.9078], ["Lu", 0.0739, 0.3471, 0.837], ["Lu", 0.7684, 0.5216, 0.3164], ["Lu", 0.6936, 0.9083, 0.98], ["O", 0.7317, 0.6418, 0.4658], ["O", 0.3319, 0.6957, 0.849], ["Lu", 0.5439, 0.3362, 0.2248], ["Lu", 0.1242, 0.0253, 0.3396], ["O", 0.5026, 0.6753, 0.6311], ["Lu", 0.0547, 0.5455, 0.1056], ["O", 0.786, 0.5892, 0.7205], ["Lu", 0.1516, 0.6534, 0.8054], ["O", 0.5632, 0.9242, 0.3564], ["O", 0.7254, 0.7332, 0.9391], ["Lu", 0.1363, 0.8321, 0.0836], ["Lu", 0.202, 0.5086, 0.5714], ["O", 0.7313, 0.1078, 0.6408], ["Lu", 0.3481, 0.7993, 0.681], ["N", 0.9735, 0.3689, 0.176], ["O", 0.778, 0.4854, 0.9424], ["O", 0.7873, 0.1776, 0.158], ["O", 0.0744, 0.8542, 0.2554], ["O", 0.2065, 0.8999, 0.7789], ["O", 0.0718, 0.9789, 0.9689], ["Lu", 0.4223, 0.8042, 0.9807], ["O", 0.9726, 0.0506, 0.6748], ["O", 0.56, 0.5766, 0.8653], ["O", 0.0403, 0.5271, 0.9177], ["Lu", 0.1529, 0.2563, 0.147], ["Lu", 0.6468, 0.2329, 0.498], ["Lu", 0.5558, 0.771, 0.2288], ["O", 0.5003, 0.1576, 0.5923], ["O", 0.5141, 0.1769, 0.3547], ["Lu", 0.8665, 0.4375, 0.5932], ["O", 0.4116, 0.4293, 0.3174], ["O", 0.1363, 0.352, 0.4767], ["Lu", 0.3341, 0.5835, 0.2393]]}, "run_times": ["r²SCAN and HSE06 on the channel's crystal in our DFT code (4 atoms): 11 s on 16 vCPUs (Intel Xeon).", "melt, quench and vibrations of the glass with PET-MAD, 6 runs (102 atoms): 1,807 to 3,813 s each on 4 vCPUs (AMD EPYC).", "r²SCAN relaxation of the glass in our DFT code, 6 runs (102 atoms): 217 to 695 s each on 16 vCPUs (AMD EPYC).", "levels of the glass in our DFT code, once with HSE06 and twice with dielectric-dependent PBE0, 6 runs (102 atoms): 584 to 1,230 s each on 16 vCPUs (AMD EPYC, Intel Xeon).", "melt and quench of the insulator on the channel with PET-MAD, 10 runs (281 atoms): 1,352 to 1,628 s each on 16 vCPUs (AMD EPYC).", "r²SCAN relaxation of the stack in our DFT code, 10 runs (371 atoms): 505 to 1,163 s each on 16 vCPUs (AMD EPYC, Intel Xeon)."]}